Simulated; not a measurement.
{"formula": "Na2S", "space_group": "Pnma", "property": "Seebeck coefficient against doping and temperature", "of": {"carriers": "electrons"}, "method": {"name": "Boltzmann equation at a constant relaxation time, on HSE06's bands with spin–orbit coupling, as our own script fitted them to its levels and r²SCAN's", "program": "The DFT code and BoltzTraP2 26.3.1", "known_error": "In our only tests with gaps over 1 eV in r²SCAN, on three oxides and TiCoSb, whose gaps reach 2.2 eV, it fell short of all 14 measured coefficients, typically by a third. Our checks add no k-points between the lines that a note describes, so a value can occasionally be off by several times what they show, above all where many bands cross near an edge, as in a supercell."}, "notes": ["Each mass is that of one parabolic band with as many electrons and the same conductivity or Seebeck coefficient.", "The values without an axis are for grains of all orientations side by side.", "While one sign of carrier conducts, the coefficient depends on how the relaxation time changes with energy, and not on its length. The second set of values has scattering in proportion to the density of states, which in doped crystals missed measurements by more, nearly always falling short, and sometimes had the wrong sign.", "The highest power factor is sought among the dopings of 10¹⁷ to 10²¹ per cm³ that give the coefficient the carriers' own sign, and leave the Fermi level within 0.5 eV of the gap.", "Doping only moves the Fermi level in the static crystal's bands, which is crude at 10²¹ per cm³. Phonon drag and polarons are left out, and whether the crystal can be so doped or so heated isn't calculated.", "The remaining notes are on the crystal's structure and ground state.", "A real form can lie above another if it is made at high pressure or temperature. DFT can also misrank two forms, as r²SCAN puts rutile above anatase, and hcp Co above bcc.", "The gap in r²SCAN is typically 20 to 30% too narrow, by our tests."], "structure": {"cell": {"a": 7.097, "b": 4.29, "c": 8.327}, "sites": [["Na", "4c", 0.0233, 0.25, 0.1688], ["Na", "4c", 0.1454, 0.25, 0.5723], ["S", "4c", 0.2536, 0.25, 0.8868]], "relaxed_in": "r²SCAN", "starting_structure": "a calculated one from the Materials Project"}, "values": {"net_doping_per_cm3": [1e+18, 1e+19, 1e+20, 1e+21], "seebeck_coefficient_microvolt_per_K": {"300 K": [-328, -147, -40, null], "600 K": [-418, -226, -77, null], "900 K": [-472, -277, -110, null]}, "seebeck_coefficient_with_scattering_by_density_of_states_microvolt_per_K": {"300 K": [-283, null, -22, null], "600 K": [-369, -180, -45, null], "900 K": [-420, -227, -69, null]}, "seebeck_coefficient_by_axis_microvolt_per_K": {"a": {"300 K": [null, null, -40, null], "600 K": [null, -226, -77, null], "900 K": [-471, -277, -110, null]}, "b": {"300 K": [-328, -147, -40, null], "600 K": [-418, -226, -77, null], "900 K": [-472, -277, -110, null]}, "c": {"300 K": [null, null, -40, null], "600 K": [-418, -227, -78, null], "900 K": [-472, -278, -111, null]}}, "conductivity_over_relaxation_time_1e18_per_ohm_m_s": {"300 K": [0.1, 0.99, 8.9, null], "600 K": [0.097, 0.95, 8.7, null], "900 K": [0.093, 0.92, 8.5, null]}, "conductivity_over_relaxation_time_by_axis_1e18_per_ohm_m_s": {"a": {"300 K": [null, null, 8.6, null], "600 K": [null, 0.94, 8.5, null], "900 K": [0.091, 0.9, 8.3, null]}, "b": {"300 K": [0.1, 0.99, 8.9, null], "600 K": [0.097, 0.95, 8.7, null], "900 K": [0.093, 0.92, 8.5, null]}, "c": {"300 K": [null, 1.0, 9.1, null], "600 K": [0.098, 0.97, 8.9, null], "900 K": [0.095, 0.94, 8.7, null]}}, "fermi_level_above_the_conduction_band_bottom_eV": {"300 K": [-0.03, 0.05, 0.27, null], "600 K": [-0.12, 0.01, 0.26, null], "900 K": [-0.23, -0.04, 0.24, null]}, "conductivity_mass_in_electron_masses": {"300 K": [0.28, 0.29, 0.32, null], "600 K": [0.29, 0.3, 0.32, null], "900 K": [0.3, 0.31, 0.33, null]}, "seebeck_mass_in_electron_masses": {"300 K": [0.27, 0.28, 0.29, null], "600 K": [0.28, 0.28, 0.29, null], "900 K": [0.28, 0.28, 0.29, null]}, "highest_power_factor_over_relaxation_time_1e10_W_per_m_K2_s": {"300 K": 2.1, "600 K": 5.9, "900 K": 11}, "doping_at_that_power_factor_per_cm3": {"300 K": 1e+19, "600 K": 4e+19, "900 K": 7e+19}, "seebeck_coefficient_at_that_power_factor_microvolt_per_K": {"300 K": -134, "600 K": -134, "900 K": -136}, "gap_of_these_bands_eV": 3.23}, "ground_state": {"method": "r²SCAN", "program": "dft", "energy_above_hull_meV_per_atom": 35, "magnetic_order": "none"}, "notes_on_the_results": {"notes": ["The bands are r²SCAN's, corrected by a fit to HSE06's own levels at 47 k-points. Near the edges the fit misses a point that is left out of it by about 1 meV, on average.", "The bands have a gap of 3.23 eV, against a gap of 2.89 eV in r²SCAN with spin–orbit coupling.", "Within 0.3 eV of their bottom, the conduction bands have minima at Γ (one valley).", "The sums count the calculated bands' states within 1.2 eV of the band edges, with BoltzTraP2's limit on the Fermi function's argument (fd._FD_XMAX) set to 60. For the second set, our script finds the mean squared velocity at each energy in bins of 0.005 meV, on up to eight randomly shifted k-meshes.", "BoltzTraP2 interpolated the bands from 391 k-points that symmetry leaves distinct, and misses further points near the edges by about 1 meV. The crystal's lattice planes lie up to 8.3 Å apart, so each k-point near a band edge was put on a line of 12 across the zone, at right angles to those planes. As a check, the sums were repeated with lines of half as many, and with a Fourier series that is smoother from one line to the next, each time with other random shifts. That changes the given tables of Seebeck coefficients and conductivities by 5% or less, with a coefficient's size taken as at least 86 μV/K and at most 500. Any that it changes by over 5%, or doesn't give, is null, as is an axis's coefficient wherever its conductivity is. So is any mass or power factor that rests on one, or itself changes by over 10%, or whose best doping isn't settled.", "A Seebeck coefficient is also null where the Fermi level would lie over 0.5 eV beyond the gap, which wasn't calculated.", "The remaining notes are on the crystal's structure and ground state.", "The crystal lies 35 meV per atom above another structure of this formula, a measured one (COD 4344366) in space group Fm-3m."]}, "run_times": {"this_property": ["r²SCAN+SOC single point with band energies, 4 runs (12 atoms, 54 k-points): from 10 s (bands at 9 k-points) to 25 s (bands at 82 k-points) on 16 vCPUs (Intel Xeon), summing to 72 s.", "Gaussian-process model of a hybrid's correction to the bands, 3 runs: 1 to 2 s each on 4 vCPUs (AMD EPYC), summing to 4 s.", "HSE06+SOC single point with band energies, 2 runs (12 atoms, 16 k-points, light settings): 54 s (bands at 21 k-points) and 2.6 min (bands at 17 k-points) on 16 vCPUs.", "r²SCAN+SOC single point with band energies, 2 runs (12 atoms, 54 k-points): 35 s (bands at 132 k-points) and 36 s (bands at 133 k-points) on 16 vCPUs (Intel Xeon).", "BoltzTraP2, band interpolation and Boltzmann transport, 3 runs (12 atoms, 10 bands): from 22 s to 28 s (both of those: 391 irreducible k-points) on 4 vCPUs (AMD EPYC), summing to 72 s.", "BoltzTraP2, band interpolation and search for valleys (12 atoms, 10 bands, 132 irreducible k-points): 4 s on 4 vCPUs (AMD EPYC).", "Together these used 1.7 vCPU-hours."]}}